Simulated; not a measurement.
{"formula": "CsGaSe3", "space_group": "P2_1/c", "property": "effective masses", "method": {"name": "r²SCAN+rVV10 without spin–orbit coupling or phonons, as the bare bands' conductivity masses, averaged over each edge's carriers at 300 K", "program": "The DFT code and BoltzTraP2 26.3.1", "known_error": "In our tests against HSE06 with spin–orbit coupling, r²SCAN's mean masses were 8% off for the electrons of 12 semiconductors and 13% off for the holes of nine, which were mostly too light."}, "notes": ["A carrier's mass is the harmonic mean over directions.", "The distance to the next band is the least at one k-point, among the states within 0.1 eV of the edge.", "Coordinates of k are in the reciprocal axes of the conventional cell.", "The remaining notes are on the crystal's structure and ground state.", "The gap in r²SCAN+rVV10 is typically 20 to 30% too narrow, by our tests."], "values": {"electron_mass_mₑ": 1.0, "electron_masses_by_direction_mₑ": {"at 2° from a": 0.97, "along b": 1.0, "at 2° from the normal to the ab plane": 1.2}, "electron_density_of_states_mass_mₑ": 1.4, "effective_density_of_conduction_states_at_300_K_per_cm3": 4.3e+19, "conduction_bottom_at": "near k = (0.11, 0, 0.25)", "distance_to_the_next_conduction_band_eV": 0.07, "hole_mass_mₑ": 1.6, "hole_masses_by_direction_mₑ": {"normal to the bc plane": 1.1, "along b": 1.5, "along c": 4.3}, "hole_density_of_states_mass_mₑ": 2.1, "effective_density_of_valence_states_at_300_K_per_cm3": 7.8e+19, "valence_top_at": "Γ", "distance_to_the_next_valence_band_eV": 0.05}, "structure": {"cell": {"a": 7.633, "b": 12.934, "c": 6.677, "beta": 105.87}, "sites": [["Cs", "4e", 0.2432, 0.0803, 0.2081], ["Ga", "4e", 0.321, 0.7268, 0.3588], ["Se", "4e", 0.0508, 0.6757, 0.8632], ["Se", "4e", 0.2112, 0.5747, 0.153], ["Se", "4e", 0.5025, 0.6702, 0.6908]], "relaxed_in": "r²SCAN+rVV10", "starting_structure": "a measured one from the Crystallography Open Database"}, "ground_state": {"method": "r²SCAN+rVV10", "program": "dft", "energy_above_hull_meV_per_atom": 5, "magnetic_order": "none"}, "run_times": {"this_property": ["r²SCAN+rVV10 single point with band energies, 5 runs (20 atoms, 20 k-points): from 16 s (bands at 32 k-points) to 69 s (bands at 320 k-points) on 16 vCPUs (AMD EPYC), summing to 3.9 min.", "r²SCAN+rVV10 single point with band energies (20 atoms, 20 k-points, bands at 1 k-point): 21 s on 4 vCPUs (AMD EPYC).", "BoltzTraP2, band interpolation and Boltzmann transport (20 atoms, 8 bands, 454 irreducible k-points): 6 s on 4 vCPUs (AMD EPYC).", "Together these used 64 vCPU-minutes."]}}